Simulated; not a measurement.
{"step": "Ti(N(CH3)2)(Cp)* → Ti(Cp)* + N(CH3)2*", "abbreviations": {"Cp": "cyclopentadienyl, C5H5"}, "face": "Al₃Ti(110)", "about": "Part of a network of reactions for the thermal atomic layer deposition of Al3Ti on itself. The slab was cut from the crystal at rev-vdW-DF2's lattice (a = 3.833, c = 8.610 Å), and is 8.1 Å thick, with its lowest 57% of atoms held and Al outermost. In rev-vdW-DF2 it had the lowest surface energy of 23 endings of 9 low-index faces that aren't polar, each in its smallest cell, at chemical potentials midway between those of the film's equilibria with its two neighbouring solids. In rev-vdW-DF2's tests of this slab with Cl, CO and an adatom, a finer k-mesh than the energies' moved an energy of adsorption by up to 0.03 eV (1.9%), a wider cell (where the site was the same) by 0.007 eV (0.5%), and more held layers by 0.07 eV (4.5%), where the percentages are of those energies' mean size.", "method": "Plane-wave PAW DFT in our DFT code. rev-vdW-DF2 made the structures and vibrations, from starts that learned potentials proposed, and r²SCAN+rVV10, optB88-vdW and RPBE are single points on those structures. optB88-vdW is close kin to rev-vdW-DF2, so their agreement shows little, and RPBE has no dispersion, so it binds large fragments too weakly. A star marks what is adsorbed. Each fragment is alone in its cell on a clean face, where a film that grows is crowded and rough. Energies are electronic, with no zero-point energy unless they say so. The slab is Al66Ti18, with its lowest 48 atoms held, in a cell of 1.40 nm² by 25 Å, with a dipole correction. Its k-mesh is 2×2 shifted for structures and 3×3 shifted for energies, which are extrapolated from a Gaussian smearing of 0.2 eV. Each energy had a search for lower electronic states. rev-vdW-DF2's also tested for a magnet, and the other methods have spin only where it found one. Wavenumbers are with the slab held still, so by the reduced mass the stretch of a bond to one of its atoms is too low, by up to about half where that atom is much the lighter. Reactants and products are each at their lowest found, and apart, from runs that aren't among those timed here. Atoms count as bonded within 1.22 times the sum of their covalent radii plus 0.1 Å, and hollows of different stacking aren't told apart.", "search": "The learned potential PET-MAD began 18 scans and 40 guesses with the bonds half made, and refined the lowest, which it also tried at 24 other places. Another learned potential climbed from 32 copies of the lowest tops. DFT tried 4 of the lowest paths, and a lower one may exist. Moves between sites and conformers are taken to be faster than the step. One calculator jumped between all these structures, which is the likely cause of any warning on its trajectory's energy.", "known_errors": ["Against 15 barriers of small molecules on Ru, Rh, Ir and NiAl, derived from measurements (three are those of functionals that match molecular beams, one of them RPBE), the mean absolute error was 0.41 eV (46% of the mean size) in rev-vdW-DF2, 0.50 (55%) in r²SCAN+rVV10, 0.35 (39%) in optB88-vdW and 0.16 (18%) in RPBE. On average rev-vdW-DF2 put the 7 from the gas 0.56 eV (77%) too low, the 5 splittings on the surface 0.29 eV (31%) too low and the 3 recombinations 0.28 eV (22%) too high. In rev-vdW-DF2, 29 differences between them of over 0.2 eV (0.87 on average) were 58% off, and 86% had the right sign. So rev-vdW-DF2 missed our pass mark (0.2 eV and 25%, with differences under 50% off and 85% right in sign). RPBE met it. Trends between faces are barely tested. No measured case had a halogen, a precursor or a large ligand, or was on Mo or a silicide.", "In all 26 whole reactions that were checked against tabulated enthalpies (of metal halides, carbonyls and RuO₄), all four methods put the way from the gaseous precursor to the film too far uphill, by a mean 1.6 to 1.9 eV a molecule (47% to 57% of the mean size). Their spread doesn't show this error, and how it's shared among the steps is unknown.", "A random 162 steps were searched again on PET-MAD alone, about three times as hard and from another seed. In rev-vdW-DF2 its top was over 0.1 eV lower (about 14% of a typical barrier) in 24, and that much higher in 11. Only 10 of the lower ones were converged saddles that lead to the products, and those were at most 0.5 eV lower.", "As a test of the program alone, VASP made r²SCAN+rVV10 single points on the same structures for 1099 steps of smaller fragments without spin. Its barriers differed from our DFT code's by a mean 0.004 eV (0.6% of their mean size), and by at most 0.03."], "outcome": "The top is a saddle that was converged on DFT's forces, with a negative curvature along its mode. DFT relaxations from its two sides gave the structures before and after it. Those could stop at 0.05 eV/Å, so either may be a shelf and no true minimum.", "top_above_the_reactants_eV": {"rev-vdW-DF2": 0.88, "r²SCAN+rVV10": 0.81, "optB88-vdW": 0.88, "RPBE": 0.7, "range": "0.18 eV, 22% of their mean size (0.07 eV without RPBE)"}, "reaction_energy_eV": {"rev-vdW-DF2": -0.03, "r²SCAN+rVV10": -0.24, "optB88-vdW": -0.03, "RPBE": -0.35, "range": "0.32 eV, 197% of their mean size (0.21 eV without RPBE)", "signs": "too near zero to tell"}, "rates": {"about": "By transition-state theory, at kT/h over the highest in free energy of the top and the two sides, with no tunnelling, diffusion or count of equivalent paths. Where two fragments meet, a constant is per site, and is to be multiplied by both coverages. The adsorbate's atoms vibrate harmonically on a rigid slab, with imaginary modes and those under 50 cm⁻¹ raised to that, which understates the entropy of what is loosely bound.", "°C": [200, 300, 400], "forward": {"rev-vdW-DF2_zero_point_change_to_the_top_eV": -0.03, "rev-vdW-DF2_prefactor_over_the_top_at_300_°C_per_s": "1.2e+13", "log10_rate_constant_per_s": {"rev-vdW-DF2": [4.0, 5.6, 6.8], "r²SCAN+rVV10": [4.7, 6.2, 7.2], "optB88-vdW": [4.0, 5.6, 6.7], "RPBE": [5.9, 7.2, 8.1], "range": [1.9, 1.6, 1.4], "range_without_RPBE": [0.7, 0.6, 0.5]}}, "backward": {"rev-vdW-DF2_zero_point_change_to_the_top_eV": -0.03, "rev-vdW-DF2_prefactor_over_the_top_at_300_°C_per_s": "4.1e+12", "log10_rate_constant_per_s": {"rev-vdW-DF2": [3.2, 4.9, 6.1], "r²SCAN+rVV10": [1.7, 3.6, 5.0], "optB88-vdW": [3.3, 4.9, 6.1], "RPBE": [1.7, 3.6, 5.0], "range": [1.6, 1.3, 1.1], "range_without_RPBE": [1.6, 1.3, 1.1]}}}, "in_rev-vdW-DF2": {"apart": {"Ti(N(CH3)2)(Cp)*": "Ti to 4 Al and 1 Ti; N to 1 Al", "Ti(Cp)*": "Ti to 5 Al", "N(CH3)2*": "N to 2 Al"}, "along_the_path": {"before": {"eV_against_the_top_on_the_structures_mesh": -0.72, "parting_Ti1–N6_Å": 2.21, "bonded": "Ti to 5 Al; N to 1 Al"}, "top": {"eV_against_the_top_on_the_structures_mesh": 0.0, "parting_Ti1–N6_Å": 3.19, "bonded": "Ti to 5 Al; N to 1 Al"}, "after": {"eV_against_the_top_on_the_structures_mesh": -0.59, "parting_Ti1–N6_Å": 4.04, "bonded": "Ti to 5 Al; N to 2 Al"}}, "at_the_top": {"bonds_to_the_slab_Å": {"Ti1–Al(s)": [2.69, 2.76, 2.85, 2.85, 2.86], "N6–Al(s)": [1.93]}, "own_bonds_Å": {"C2–N6": 1.47, "N6–C7": 1.46, "Ti1–C11": 2.36, "Ti1–C13": 2.41, "C11–C13": 1.42, "Ti1–C15": 2.4, "C13–C15": 1.42, "Ti1–C17": 2.34, "C15–C17": 1.42, "Ti1–C19": 2.32, "C11–C19": 1.42, "C17–C19": 1.42}, "bader_charge_e": -0.25, "bader_charges_e": {"Ti1": 1.08, "C2": 0.29, "N6": -1.38, "C7": 0.31, "C11": -0.16, "C13": -0.14, "C15": -0.16, "C17": -0.16, "C19": -0.16}, "work_function_eV": {"clean": 4.3, "with_it": 3.82}, "moment_of_the_cell_μB": 0.25, "largest_move_of_a_slab_atom_Å": 0.21, "wavenumbers_cm-1": "153i 47 61 70 75 107 141 152 166 187 220 247 253 289 299 315 370 474 585 588 758 767 787 818 821 857 871 902 993 1001 1024 1046 1050 1063 1107 1113 1117 1206 1243 1349 1357 1384 1404 1409 1414 1416 1423 1435 1459 2849 2870 2906 2912 2977 2981 3118 3132 3141 3143 3159", "structure_Å": "Ti1 0.00 0.00 1.38; C2 -3.20 1.16 2.55; H3 -4.20 1.59 2.77; H4 -2.77 0.87 3.52; H5 -3.34 0.24 1.95; N6 -2.35 2.11 1.84; C7 -2.14 3.31 2.66; H8 -1.46 4.01 2.16; H9 -1.72 3.05 3.65; H10 -3.10 3.84 2.84; C11 1.23 0.84 3.21; H12 1.66 1.84 3.22; C13 1.90 -0.35 2.81; H14 2.90 -0.41 2.40; C15 1.01 -1.45 3.00; H16 1.24 -2.50 2.83; C17 -0.21 -0.94 3.51; H18 -1.09 -1.53 3.78; C19 -0.07 0.47 3.65; H20 -0.82 1.16 4.03; Al(s) -0.09 -0.02 -1.31; Al(s) 1.24 -2.16 -0.01; Al(s) -1.47 2.09 0.13; Al(s) -1.42 -2.13 0.10; Al(s) 1.24 2.09 0.07"}}, "doubts": ["Some of these results are doubtful; see the notes after them."], "notes_on_the_results": {"doubts": ["The top had the program's warning on its electronic state: unconfirmed state."]}, "run_times": ["a search for a fragment's poses with the learned potential PET-MAD (104 atoms): 860 s on 16 vCPUs (AMD EPYC).", "a search for a step's saddles with the learned potential PET-MAD (104 atoms): 2,755 s on 16 vCPUs (Intel Xeon).", "rev-vdW-DF2 search for a saddle and its ends in our DFT code, with the learned potential PET-MAD choosing the steps, 2 runs (104 atoms): 1,160 to 1,283 s each on 16 vCPUs (AMD EPYC, Intel Xeon).", "rev-vdW-DF2 relaxation of a slab in our DFT code (84 atoms): 22 s on 16 vCPUs (AMD EPYC).", "rev-vdW-DF2 single point on a slab in our DFT code, with a search for lower electronic states, 2 runs (84 atoms): 16 to 228 s each on 16 vCPUs (AMD EPYC).", "r²SCAN+rVV10 single point on a slab in our DFT code, with a search for lower electronic states (84 atoms): 87 s on 16 vCPUs (AMD EPYC).", "optB88-vdW single point on a slab in our DFT code, with a search for lower electronic states (84 atoms): 23 s on 16 vCPUs (AMD EPYC).", "RPBE single point on a slab in our DFT code, with a search for lower electronic states (84 atoms): 21 s on 16 vCPUs (AMD EPYC).", "searches for saddles and their ends with a learned potential, and not DFT (104 atoms): 28 s on one shared H100.", "rev-vdW-DF2 single point on a slab in our DFT code, with a search for lower electronic states (104 atoms): 360 s on 32 vCPUs (Intel Xeon).", "r²SCAN+rVV10 single point on a slab in our DFT code, with a search for lower electronic states (104 atoms): 1,139 s on 32 vCPUs (Intel Xeon).", "optB88-vdW single point on a slab in our DFT code, with a search for lower electronic states (104 atoms): 690 s on 32 vCPUs (Intel Xeon).", "RPBE single point on a slab in our DFT code, with a search for lower electronic states (104 atoms): 217 s on 32 vCPUs (AMD EPYC).", "rev-vdW-DF2 force constants of an adsorbate by finite differences in our DFT code, 4 runs (104 atoms): 685 to 2,770 s each on 16 vCPUs (AMD EPYC, Intel Xeon)."]}